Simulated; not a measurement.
{"property": "capture of carriers at a defect's level", "host": "wurtzite AlN", "formula": "AlN", "space_group": "P6_3mc", "defect": "Sc on a site of Al next to Si on a site of Al", "symbol": "Sc_Al–Si_Al", "level": "(0/-1)", "series": ["Capture at the levels of Sc_Al–Si_Al in wurtzite AlN", "Capture at the (0/-1) level of Sc_Al in wurtzite AlN, alone and with a neighbouring defect", "Capture at the (0/-1) level of Si_Al in wurtzite AlN, alone and with a neighbouring defect"], "method": "Every value is calculated by DFT, and not measured, in our plane-wave PAW DFT code. Each is under its method's name: the screened hybrid HSE06; DD-r²SCAN, which is r²SCAN with a share of 1/ε∞ = 0.236 of unscreened exact exchange; the middle-range hybrid HISS; or plain r²SCAN, whose gap is too narrow. The cell has 160 sites, on r²SCAN's lattice, with one mean-value k-point and smooth cutoffs centred on 480 eV (HSE06 and HISS) and 510 eV (DD-r²SCAN and r²SCAN). Each charge's start came from a search of many sites, shapes and spins in r²SCAN and HSE06, on an earlier build. HSE06 relaxed those starts. To find two states that a downhill path joins, one charge's structure is then given the other charge and relaxed. Each method relaxed both states at those spins, and followed each along the line through the minima, with closed shells kept unpolarised. Lower electronic states were searched for at both minima's structures, and not at the other points. The points take a looser SCF tolerance than the default, which moved a test's energy by under 0.2 meV. Where the carrier leaves its orbital on the defect, the difference of the two curves is extended as a straight line. Levels have Kumagai and Oba's correction (Phys. Rev. B 89, 195205), and count from that method's own band edges. The ions beyond the cell are added, as a second vibration that a point charge displaces, to the relaxation energies, Huang–Rhys factors, light, barriers and cross-sections. Cross-sections follow Alkauskas, Yan and Van de Walle (Phys. Rev. B 90, 075202), on each method's anharmonic curves. All take HSE06's electron–phonon coupling with the bands within 26 meV of the edge, uncorrected for the cell's charge, and a point charge's Sommerfeld factor at HSE06's harmonic mean mass. That analysis is by our own code. There is no spin–orbit coupling, dispersion term, vibrational entropy or narrowing of the gap by vibrations.", "lab_check": {"result": "This kind missed most of the marks that were set before it was compared with measurements. Only its levels passed. The figures are HSE06's, mostly for Si, Ge and GaN, and no gate oxide or silicon nitride was checked.", "levels": "Passed in HSE06 and DD-r²SCAN, and missed in the other two. 55 of 57 were found, and missed by 0.13 eV on average (10% of the gap), and by up to 0.67. DD-r²SCAN's missed by 0.13, HISS's by 0.18 and r²SCAN's by 0.28. Differences within a host missed by 0.14 eV, which is 90% of their mean size, though those over 0.2 eV had the right sign in 93% of pairs. The only three in oxides (Ga₂O₃ and ZnO) were all about 0.4 eV too shallow (34 to 71% of their depth). HSE06's gaps of GaN and AlN are 8% too narrow, and the other hybrids' 5 to 16% too wide. Oxides' gaps may be further off.", "relaxation_energies": "Missed. 20 were too large by 0.17 eV on average (53% of the measured mean), as an offset and not a factor, and the other hybrids' were larger still. In GaN about 0.07 eV of that comes from how the measured ones are defined. Changes within a host were good to 28%, and those over 0.1 eV had the right sign in 96% of pairs. Ten phonon energies were 37% too low, largely as they leave out the ions beyond the cell.", "light": "Missed. All 16 energies were too low, by 0.45 eV on average (17%; DD-r²SCAN's missed by 12% and HISS's by 11%) and by up to 1.3 in ZnO, though changes over 0.2 eV within a host all had the right sign. Ten widths in GaN were within 11% on average, but their order was unreliable.", "cross_sections": "Missed badly. 30 of 44 got a value. The 16 that release under three times their relaxation energy were off by a median factor of 10, and by up to 10⁵. The other 14 were off by a median factor of about 6,000, and by up to 10¹⁰ or more, nearly all too low, as were all 7 at attractive centres.", "barriers": "Missed. The cross-sections' own had a value for only 11, which missed by 0.02 eV on average, or as much as their size. Of the 16 classical barriers on the curves, 8 were under 0.1 eV, and the rest were 0.12 to 2.3 eV. So a high barrier or a small cross-section here doesn't show that the real capture is slow."}, "known_error": "A random sample, of 69 levels of 25 defects, was repeated in HSE06 in a cell about twice as large, at one k-point. In gaps over 2 eV the levels moved by 0.3% of the gap on average, the relaxation energies by 1.5% of their mean and the barriers by 5% of theirs. In narrower gaps those were 1.3%, 7% and 27%, the last mostly in a few cases. Cross-sections typically moved under twofold, but at worst by over 10⁵ (in Ge). By the later, fuller set of those repeats, about one in nine distances between the minima, and one in seven Huang–Rhys factors, moved by 10% or more. Searching 26 crossings in all coordinates changed their barriers by about 20% of their mean, and lowered 5 by over 0.1 eV. In a small cell, VASP's HSE06 repeated 172 sums of the two relaxation energies to 0.3% of their mean in the wider gaps, and to 0.5% in the narrower. In one more it ended in another electronic state, and was 55% higher. A barrier that rests on an extended curve is rough. Searching 61 defects again, with three times the random moves, found a lower state at 7 of their 183 stable charges (4%).", "definitions": "Q is the mass-weighted distance along the straight line from the higher charge's minimum (x = 0) to the lower's (x = 1). A charge's relaxation energy is its energy at the other's structure above its own minimum. Its phonon energy is from the cell's curvature along Q about that minimum, and its Huang–Rhys factor counts the phonons in its relaxation. A barrier on the curves is the least classical energy at which the two states meet, with the carrier at its band's edge. Tunnelling or a crossing off the line can make a real activation energy far lower, and a repulsive centre's field adds to it. Marcus's is (released − λ)²/4λ, for the mean relaxation energy λ, where the two are within twofold. A capture is inverted if it releases more than the final charge's relaxation energy. Light's energies are vertical ones, between the level and that band's edge. They're given where they lie in the gap and both charges keep the carrier on the defect, and don't show that it glows. A width is at half height, for a Gaussian. It takes one vibration along the line for all those in the cell, and so is narrower than they would give wherever soft and stiff ones both take part. A cross-section is for direct capture by many phonons alone, into one final structure, and is the coefficient over √(3kT/m), with the density-of-states mass. It leaves out capture through excited or hydrogen-like states, other vibrations, Auger capture and light, so a real one can be far larger. The carrier is taken to be in its band, though many oxides trap holes by themselves. A host's atom between the sites, with an empty site beside it, has sometimes just swung aside by about 1 Å, with its bonds whole. A small v is a vacancy.", "band_gap_eV": {"HSE06": 5.59, "DD-r²SCAN": 6.65, "HISS": 6.62, "r²SCAN": 4.91}, "level_above_valence_band_eV": {"HSE06": 5.3, "DD-r²SCAN": 5.91, "HISS": 5.88, "r²SCAN": 4.76}, "distance_between_the_minima_u½Å": {"HSE06": 2.44, "DD-r²SCAN": 2.74, "HISS": 2.98, "r²SCAN": 2.42}, "longest_move_of_an_atom_Å": {"HSE06": 0.41, "DD-r²SCAN": 0.46, "HISS": 0.51, "r²SCAN": 0.41}, "part_of_each_relaxation_energy_from_ions_beyond_the_cell_eV": 0.2, "states": [{"charge": 0, "net_spin_μB": 1, "structure_in_HSE06": "One Si lies on a 4-fold site of Al, with 4 N at 1.75 to 1.86 Å. One Sc lies on a 4-fold site of Al, with 4 N at 2.04 to 2.13 Å. Those two atoms are 2.91 Å apart.", "relaxation_energy_eV": {"HSE06": 1.7, "DD-r²SCAN": 1.87, "HISS": 2.02, "r²SCAN": 1.65}, "phonon_energy_meV": {"HSE06": 53, "DD-r²SCAN": 55, "HISS": 56, "r²SCAN": 53}, "Huang_Rhys_factor": {"HSE06": 30.0, "DD-r²SCAN": 32.0, "HISS": 34.0, "r²SCAN": 29.0}}, {"charge": -1, "net_spin_μB": 0, "structure_in_HSE06": "One Si lies 0.52 Å from a 4-fold site of Al, with 3 N at 1.78 to 1.83 Å, 1 Al at 2.56 Å and 1 Sc at 2.59 Å. One Sc lies on a 4-fold site of Al, with 4 N at 2.04 to 2.15 Å and 1 Si at 2.59 Å. Those two atoms are 2.59 Å apart.", "relaxation_energy_eV": {"HSE06": 1.17, "DD-r²SCAN": 1.3, "HISS": 1.38, "r²SCAN": 1.09}, "phonon_energy_meV": {"HSE06": 47, "DD-r²SCAN": 45, "HISS": 45, "r²SCAN": 46}, "Huang_Rhys_factor": {"HSE06": 23.0, "DD-r²SCAN": 26.0, "HISS": 28.0, "r²SCAN": 21.0}}], "electron_capture": {"reaction": "Sc_Al–Si_Al(0) + e⁻ → Sc_Al–Si_Al(-1)", "centre": "neutral", "energy_released_eV": {"HSE06": 0.3, "DD-r²SCAN": 0.74, "HISS": 0.74, "r²SCAN": 0.15}, "Marcus's_barrier_eV": {"HSE06": 0.23, "DD-r²SCAN": 0.11, "HISS": 0.14, "r²SCAN": 0.27}, "absorbed_light_that_frees_the_carrier_eV": {"HSE06": 2.0, "DD-r²SCAN": 2.61, "HISS": 2.75, "r²SCAN": 1.79}, "direct_multiphonon_cross_section_at_300_K_cm²": {"HSE06": 7.8e-18, "DD-r²SCAN": 2.3e-15, "HISS": 7.7e-16, "r²SCAN": 7.9e-19}, "its_range_among_the_hybrids_in_decades": 2.5, "in_HSE06": {"coupling_eV_per_u½Å": 0.092, "coupling_taken_at": "Sc_Al–Si_Al(-1)", "Sommerfeld_factor_at_300_K": 1.0, "coefficient_at_300_K_cm³_per_s": 1.7e-10, "cross_section_cm²": {"150 K": 2e-19, "450 K": 5.6e-17}, "its_activation_energy_near_300_K_eV": 0.14}}, "hole_capture": {"reaction": "Sc_Al–Si_Al(-1) + h⁺ → Sc_Al–Si_Al(0)", "centre": "attractive", "energy_released_eV": {"HSE06": 5.3, "DD-r²SCAN": 5.91, "HISS": 5.88, "r²SCAN": 4.76}, "barrier_rests_on_an_extended_curve_in": "r²SCAN", "barrier_on_the_curves_eV": {"HSE06": "over 2.5", "DD-r²SCAN": "over 2.5", "HISS": "over 2.5", "r²SCAN": "over 2.5"}, "Marcus's_barrier_eV": {"HSE06": "over 2.5", "DD-r²SCAN": "over 2.5", "HISS": "over 2.5", "r²SCAN": 2.1}, "emitted_light_eV": {"HSE06": 3.6, "DD-r²SCAN": 4.04, "HISS": 3.86, "r²SCAN": 3.11}, "its_width_at_0_K_eV": {"HSE06": 0.7, "DD-r²SCAN": 0.69, "HISS": 0.68, "r²SCAN": 0.68}, "doubts_on_the_cross_section": "In HSE06 the capture releases over three times its relaxation energy, where one vibration gives far too little, and other routes usually take over. An attractive centre often captures much faster through its hydrogen-like states.", "direct_multiphonon_cross_section_at_300_K_cm²": {"HSE06": "under 1e-24", "DD-r²SCAN": "under 1e-24", "HISS": "under 1e-24", "r²SCAN": "under 1e-24"}, "in_HSE06": {"coupling_eV_per_u½Å": 0.01, "coupling_taken_at": "Sc_Al–Si_Al(-1)", "Sommerfeld_factor_at_300_K": 16.0}}, "agreement_between_methods": {"the_level_lies": {"in the gap's upper half": "HSE06, DD-r²SCAN, HISS and r²SCAN"}, "the_lower_barrier_on_the_curves_is": {"the electron's": "HSE06, DD-r²SCAN, HISS and r²SCAN"}, "the_electron's_capture_is": {"not inverted": "HSE06, DD-r²SCAN, HISS and r²SCAN"}, "the_hole's_capture_is": {"inverted": "HSE06, DD-r²SCAN, HISS and r²SCAN"}, "range_of_λ_among_the_hybrids_as_percent_of_its_mean": 17}, "atoms_in_HSE06": {"orbital_that_takes_the_carrier": "By Löwdin's projections at x = 0.5 and one k-point, which can make like atoms differ, it has 26% on Sc1 (mostly d), 24% on Si1 (mostly p), 11% on Al1 (mostly p) and 7% on N2 (mostly p), and 3% on the half of the atoms that is furthest from the defect.", "bonds_and_near_distances_that_change_most_Å_from_0_to_-1": ["N4–Si1 1.859 → 2.362", "Al1–Si1 2.979 → 2.558", "Si1–Sc1 2.912 → 2.586", "Al3–N4 1.939 → 1.864", "Al2–N4 1.941 → 1.870", "N4–Al4 1.912 → 1.850"], "columns": "atom | place at x = 0, in Å from the defect's middle | move to x = 1, in Å | moments at x = 0 and 1, in μB | Bader charges likewise", "nearest_atoms": ["Si1 | -0.73 1.26 0.04 | 0.35 -0.19 0.11 | 0.16 0.00 | 2.88 1.89", "Sc1 | 0.73 -1.26 -0.04 | 0.03 0.01 0.02 | 0.31 0.00 | 1.76 1.81", "N1 | -1.03 -0.31 -0.68 | -0.01 -0.04 -0.02 | 0.05 0.00 | -2.41 -2.36", "N2 | 0.65 2.21 -0.60 | 0.02 0.09 -0.05 | 0.06 0.00 | -2.51 -2.47", "N3 | -0.83 1.33 1.83 | 0.01 0.01 0.06 | 0.04 0.00 | -2.48 -2.47", "N4 | -2.25 2.17 -0.53 | -0.08 0.04 -0.02 | 0.00 0.00 | -2.45 -2.38", "N5 | 2.48 -0.42 -0.68 | 0.03 -0.03 -0.02 | 0.03 0.00 | -2.38 -2.36", "N6 | 0.75 -1.40 2.06 | 0.01 -0.01 0.02 | 0.02 0.00 | -2.38 -2.37", "N7 | 0.74 -3.30 -0.62 | 0.00 -0.01 -0.01 | 0.01 0.00 | -2.38 -2.39", "Al1 | 2.24 1.28 0.03 | -0.08 -0.04 0.02 | 0.09 0.00 | 2.46 2.46", "Al2 | -2.34 2.20 -2.47 | 0.00 0.00 0.05 | 0.00 0.00 | 2.48 2.48", "Al3 | -3.90 1.30 0.00 | 0.02 0.02 -0.01 | 0.00 0.00 | 2.48 2.48", "Al4 | -2.35 4.00 0.01 | -0.01 -0.03 -0.02 | 0.00 0.00 | 2.48 2.48"]}, "curves_in_HSE06": {"columns": "x | Q in u½Å | the cell's energy in eV above its own minimum, of Sc_Al–Si_Al(0) | of Sc_Al–Si_Al(-1). Brackets mark a point that the curve leaves out, as one charge's electrons are changing their state there or before it, and a dash one that wasn't obtained.", "points": ["-0.84 | -2.05 | 2.661 | –", "-0.68 | -1.65 | 1.467 | –", "-0.49 | -1.20 | 0.656 | (2.005)", "-0.29 | -0.71 | 0.198 | (1.493)", "0.00 | 0.00 | 0.000 | 0.974", "0.25 | 0.61 | 0.109 | 0.615", "0.50 | 1.22 | 0.401 | 0.309", "0.75 | 1.83 | 0.862 | 0.087", "1.00 | 2.44 | 1.501 | 0.000", "1.33 | 3.24 | 2.642 | 0.191", "1.57 | 3.83 | 3.729 | 0.629", "1.82 | 4.44 | 5.117 | 1.425", "2.07 | 5.05 | 6.772 | 2.623"]}, "host_crystal": {"primitive_cell_Å": ["3.1071 0.0000 0.0000", "-1.5536 2.6908 0.0000", "0.0000 0.0000 4.9789"], "supercell_matrix": [[-4, 0, 0], [1, -2, 2], [2, 5, 0]], "nearest_image_Å": 12.4, "means_over_directions_in_r²SCAN": {"optical_permittivity": 4.24, "static_permittivity": 8.23, "mean_longitudinal_optical_phonon_meV": 113}, "masses_of_one_band_and_valley_in_HSE06": {"electron": {"density_of_states": 0.3, "harmonic_mean": 0.3}, "hole": {"density_of_states": 1.6, "harmonic_mean": 0.64}}}, "run_times": ["HSE06 relaxation and search for lower electronic states in our DFT code, 3 runs (160 atoms): 20 to 23 s each on one H100.", "HSE06 in our DFT code: both charges' relaxations, the points of both curves, and the searches for lower electronic states (160 atoms): 152 s on one H100.", "HSE06 relaxation of the perfect supercell, and band edges in the primitive cell, in our DFT code (160 atoms): 16 s on one H200.", "HSE06 electron–phonon couplings with the band edges in our DFT code (160 atoms): 39 s on one H100.", "DD-r²SCAN in our DFT code: both charges' relaxations, the points of both curves, and the searches for lower electronic states (160 atoms): 173 s on one H100.", "DD-r²SCAN relaxation of the perfect supercell, and band edges in the primitive cell, in our DFT code (160 atoms): 17 s on one H200.", "HISS in our DFT code: both charges' relaxations, the points of both curves, and the searches for lower electronic states (160 atoms): 244 s on one H100.", "HISS relaxation of the perfect supercell, and band edges in the primitive cell, in our DFT code (160 atoms): 34 s on one H200.", "r²SCAN in our DFT code: both charges' relaxations, the points of both curves, and the searches for lower electronic states (160 atoms): 555 s on 32 vCPUs (Intel Xeon 6975P-C).", "r²SCAN relaxation of the perfect supercell, and band edges in the primitive cell, in our DFT code (160 atoms): 12 s on one H200."]}